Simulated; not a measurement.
{"formula": "Cu2GaAlS4", "space_group": "I-4", "property": "band gap under pressure", "method": {"name": "r²SCAN, from cells of slightly less and more volume with the shape and atoms relaxed, at 0 K", "program": "dft", "known_error": "In our tests of r²SCAN on nine mostly stiff crystals without moments, the gap's dE/d ln V was on average 1.0 eV from the measured one and its dE/dP 7 meV per GPa, though a soft crystal's error per GPa can be many times that."}, "notes": ["The remaining notes are on the crystal's structure and ground state.", "r²SCAN puts Cu's and Ag's filled d levels too high, so such a compound's gap is typically 0.6 to 1.1 eV too narrow, and can close."], "structure": {"cell": {"a": 5.308, "c": 10.49}, "sites": [["Cu", "2a", 0, 0, 0], ["Cu", "2c", 0, 0.5, 0.25], ["Ga", "2b", 0, 0, 0.5], ["Al", "2d", 0, 0.5, 0.75], ["S", "8g", 0.2465, 0.252, 0.626]], "relaxed_in": "r²SCAN", "starting_structure": "a calculated one from the Materials Project"}, "values": {"gap_slope_with_pressure_meV_per_GPa": 64.3, "gap_slope_with_log_volume_eV": -5.6, "least_direct_gap_slope_with_log_volume_eV": -5.6, "hydrostatic_bulk_modulus_GPa": 87.2}, "ground_state": {"method": "r²SCAN", "program": "dft", "energy_above_hull_meV_per_atom": 1, "band_gap_eV": 1.71, "magnetic_order": "none"}, "notes_on_the_results": {"notes": ["With 2% less and more volume (steps of 0.02 in ln V), and the shape and atoms relaxed, the pressure changes by +1.82 and −1.66 GPa, which is a bulk modulus of 87.2 GPa. Each 1% of volume changes a by 0.35% and c by 0.30%.", "The r²SCAN gap changes by +113 meV when squeezed and by −112 meV when stretched, so dE/d ln V is −5.60 eV and dE/dP is 64.3 meV per GPa.", "The gap stays direct, so the least direct gap has nearly the same slope."]}, "run_times": {"this_property": ["r²SCAN relaxation in a fixed cell, 5 runs (8 atoms, 245 k-points): from 7 s (1 step) to 9 s (3 steps) on 16 vCPUs (AMD EPYC), summing to 39 s.", "r²SCAN single point with band energies, 3 runs (8 atoms, 75 k-points, bands at 24 k-points): 5 to 7 s each on 4 vCPUs (AMD EPYC), summing to 19 s.", "Together these used 12 vCPU-minutes."]}}